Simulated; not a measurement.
{"formula": "YIr2Si2", "space_group": "P4/nmm", "property": "optical response and colour of a metal", "method": {"name": "r²SCAN", "program": "dft", "known_error": "In our tests on 21 metals, its reflectance near 633 nm missed the measured one by 4 percentage points in the median, but by 19 to 28 in copper, TiN and AuAl₂, and in an earlier test by 38 in VN."}, "notes": ["The spectrum is that of independent particles, without local fields or spin–orbit coupling. The free electrons' damping isn't calculated, but taken as 0.1 eV. The transitions between bands are smeared by 0.1 eV, and their lifetimes, which would smooth peaks and dips, are left out.", "A reflectance is a flat surface's at normal incidence, and the colour is that of its mirror reflection in daylight. They and ε are means over polarisations. The film is free-standing and has that mean ε, and the sunlight is AM1.5G. The sphere is far smaller than the wavelength, and a value for a range is a mean over photon energy.", "The lowest plasmon is taken as the first energy at which ε₁ rises through zero with an ε₂ under 2, or under 5 if that zero is sharp. The strongest peak of energy loss can lie far higher. Over 8 eV ε₁ often grazes zero, so the plasmon can be many eV wide, and another zero could have counted. Its energy hasn't been tested against measurement.", "The remaining notes are on the crystal's structure and ground state.", "A real form can lie above another if it is made at high pressure or temperature. DFT can also misrank two forms, as r²SCAN puts rutile above anatase, and hcp Co above bcc."], "caution": "The crystal's structure or ground state is in some doubt; see the notes after the results.", "structure": {"origin_choice": 2, "cell": {"a": 4.108, "c": 9.819}, "sites": [["Y", "2c", 0.25, 0.25, 0.2541], ["Ir", "2a", 0.75, 0.25, 0], ["Ir", "2c", 0.25, 0.25, 0.6288], ["Si", "2b", 0.75, 0.25, 0.5], ["Si", "2c", 0.25, 0.25, 0.8696]], "relaxed_in": "r²SCAN", "starting_structure": "a measured one from the Crystallography Open Database"}, "values": {"unscreened_plasma_energy_of_free_electrons_eV": 4.09, "least_unscreened_plasma_energy_over_polarisations_eV": 2.3, "polarisation_of_plasmon_and_onset": "across c", "lowest_plasmon_eV": 20.2, "interband_onset_eV": null, "reflectance_percent": {"450 nm": 44, "550 nm": 49, "633 nm": 53, "650 nm": 53}, "permittivity_at_633_nm": {"ε1": -0.91, "ε2": 17}, "interband_ε2": {"0.5 eV": 44, "0.75 eV": 31, "1 eV": 39, "1.25 eV": 28, "1.5 eV": 17, "2 eV": 16, "3 eV": 10, "5 eV": 9.1}, "plasmonic_quality_−ε1/ε2_at_633_nm": 0.05, "colour_CIELAB": {"L*": 76, "a*": 0, "b*": 5, "C*": 6}, "sunlight_absorbed_by_an_opaque_piece_percent": 45, "daylight_through_a_10_nm_film_percent": 30, "width_of_hyperbolic_range_eV": 0.0, "absorption_of_a_small_sphere_in_water_um2_per_um3": {"400 to 700 nm": 18, "700 to 1350 nm": 6.6}, "mean_interband_ε2_from_800_to_2500_nm": 31}, "ground_state": {"method": "r²SCAN", "program": "dft", "energy_above_hull_meV_per_atom": 28, "magnetic_order": "none"}, "notes_on_the_results": {"notes": ["The free electrons' plasma energy is 4.09 eV (4.7 across c and 2.3 along c). The plasmon is given for light polarised across c, where the crystal conducts best. That polarisation's ε₁ first rises through zero at 1.50 eV, but with an ε₂ of 13 that is too damped to count as a plasmon. The lowest zero that is sharp, or has little loss, is the plasmon at 20.20 eV.", "For light polarised across c, the ε₂ of the transitions between bands is already over 1 at 0.3 eV, the lowest energy that is looked at, so no onset is given. A clear window, in which it stays under 1 just above the plasmon, is looked for only where the plasmon lies under 5 eV.", "At 633 nm, by axis, ε is 4.1 + 16i across c and −11 + 18i along c. Depending on the polarisation, it reflects 47% across c and 66% along c, a contrast of 19 points.", "The absorption of a small sphere of it in water has no strong, clear peak between 0.5 and 5 eV, but rises to 43 μm² per μm³ by 5 eV. The sphere's plasmon needs ε₁ near −3.5 and a small ε₂.", "From 1.51 eV to 2.60 eV, ε₁ is negative for one polarisation and positive for another, and that is the widest of several such stretches. But to count as hyperbolic it has to be larger in size than ε₂ in both, and no such range is 0.05 eV wide. Within that stretch it comes nearest at 1.84 eV, where ε is 4.8 + 15i across c and −12 + 26i along c.", "The remaining notes are on the crystal's structure and ground state.", "The crystal lies 28 meV per atom above another structure of this formula, one from the Materials Project in space group I4/mmm."]}, "run_times": {"this_property": ["r²SCAN single point with independent-particle optics (10 atoms, 384 k-points, 80 empty bands): 16 min on 4 vCPUs (AMD EPYC)."]}}